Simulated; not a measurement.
{"formula": "PTe2O7", "space_group": "Pca2_1", "property": "Bader charges", "method": {"name": "r²SCAN, with Bader's analysis of the density", "program": "our DFT code", "known_error": "In our tests on over 100 crystals, our DFT code's and VASP's mean charges of an element differed by 0.01 e in the median, and by about 0.3 e at most, in perchlorates, where our DFT code's match a calculation with all the electrons."}, "notes": ["Sites are numbered by element in the order of the structure's list, and are given only where an element's atoms differ by 0.05 e or more.", "A Bader charge is not an oxidation state: in a salt it's usually smaller, and in an alloy it also counts how the atoms share the space.", "Our own script averages the atoms' charges, and gives any maximum of the density on a bond between two like atoms of a non-metal or metalloid to those atoms.", "The values leave out spin–orbit coupling.", "The remaining notes are on the crystal's structure and ground state.", "r²SCAN can choose the wrong magnetic order, or give one to a crystal that really has none."], "caution": "The crystal's structure or ground state is in some doubt; see the notes after the results.", "values": {"mean_charges_e": {"P": 3.86, "Te": 2.7, "O": -1.32}, "charges_of_unlike_sites_e": {"Te1": 2.85, "Te2": 2.54, "O1": -1.2, "O2": -1.41, "O3": -1.47, "O4": -1.43, "O5": -1.41, "O6": -1.15, "O7": -1.19}, "mean_basin_volumes_Å3": {"P": 2.8, "Te": 14.8, "O": 15.1}}, "structure": {"cell": {"a": 9.124, "b": 7.121, "c": 8.548}, "sites": [["P", "4a", 0.0605, 0.0402, 0], ["Te", "4a", 0.1518, 0.2771, 0.3081], ["Te", "4a", 0.1938, 0.6414, 0.6065], ["O", "4a", 0.0014, 0.5955, 0.6821], ["O", "4a", 0.0623, 0.835, 0.9442], ["O", "4a", 0.0988, 0.8912, 0.5044], ["O", "4a", 0.1304, 0.0433, 0.1672], ["O", "4a", 0.1458, 0.1689, 0.887], ["O", "4a", 0.1703, 0.5453, 0.3996], ["O", "4a", 0.2208, 0.3682, 0.6516]], "relaxed_in": "r²SCAN", "starting_structure": "a calculated one from the Alexandria database"}, "ground_state": {"method": "r²SCAN", "program": "our DFT code", "energy_above_hull_meV_per_atom": 100, "magnetic_order": "antiferromagnetic"}, "notes_on_the_results": {"notes": ["The remaining notes are on the crystal's structure and ground state.", "In r²SCAN, a gap as narrow as this crystal's is often half the real one, or less.", "By the formula's charges, its Te has a partly filled s shell, so in the real crystal those ions may split into two valences, and have no moments. In our tests the lowest forms of BaBiO₃, SrBiO₃ and BiO₂ had two Bi sites and no moments."]}, "run_times": {"this_property": ["Our DFT code, r²SCAN single point with Bader charges (40 atoms, 72 k-points, spin-polarised): 1.8 min on 16 vCPUs (AMD EPYC)."]}}